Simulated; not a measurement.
{"formula": "Cu2U3O8(CO3)2(OH)2·4H2O", "space_group": "P-1", "property": "magnetic ground state among collinear orders", "method": {"name": "r²SCAN+rVV10", "program": "dft", "known_error": "On insulators without a U in our tests, it told rightly whether a magnet has a net moment or is an antiferromagnet in 124 of 135, missed measured ordered moments by 0.4 μB on average, and gave an order to 9 of 22 that really have none. Its competing phases and elements may have used any of our builds. Put on one zero, their energies agreed within 0.13 meV per atom in nine of ten, but about one magnetic run in fifty ended in another state."}, "notes": ["The moments are spins alone, and a site's is that within a sphere whose radius is about 0.4 of its atom's shortest bond.", "A label such as O2 counts that element's sites, in the structure's order.", "The values with spin–orbit coupling rest on a further run, with no atom moved and the spins started along c. All the others leave it out.", "Without a U, the gap in r²SCAN+rVV10 of a compound with moments on an open d shell can be several times too narrow.", "With spin–orbit coupling a gap in r²SCAN+rVV10 is usually too narrow, so it needn't be nearer the real one than the gap without."], "caution": "Some of these results are doubtful; see the notes after them.", "structure": {"cell": {"a": 6.905, "b": 7.724, "c": 7.709, "alpha": 89.93, "beta": 91.81, "gamma": 94.54}, "sites": [["Cu", "2i", 0.2641, 0.4967, 0.4939], ["U", "1a", 0, 0, 0], ["U", "2i", 0.4819, 0.862, 0.8035], ["H", "2i", 0.1658, 0.6684, 0.2211], ["H", "2i", 0.1841, 0.3199, 0.7728], ["H", "2i", 0.3247, 0.4871, 0.8218], ["H", "2i", 0.3672, 0.6013, 0.1848], ["H", "2i", 0.5279, 0.2417, 0.5401], ["C", "2i", 0.03, 0.2295, 0.3184], ["O", "2i", 0.0039, 0.8052, 0.1378], ["O", "2i", 0.0383, 0.3337, 0.4454], ["O", "2i", 0.1332, 0.8416, 0.7422], ["O", "2i", 0.1798, 0.1858, 0.239], ["O", "2i", 0.2503, 0.575, 0.25], ["O", "2i", 0.2885, 0.4014, 0.7302], ["O", "2i", 0.3153, 0.0126, 0.9913], ["O", "2i", 0.4583, 0.68, 0.5597], ["O", "2i", 0.4435, 0.6648, 0.9324], ["O", "2i", 0.5166, 0.0544, 0.6732]], "relaxed_in": "r²SCAN+rVV10", "starting_structure": "a measured one from the Crystallography Open Database"}, "values": {"magnetic_order": "ferromagnetic", "kind_of_order_is_decided_in_this_method": false, "net_moment_μB_per_formula_unit": 2.0, "magnetisation_T": 0.057, "site_moments_μB": {"Cu": 0.72, "O2": 0.05, "O8": 0.03}, "with_spin_orbit": {"sizes_of_spin_moments_μB": {"Cu": 0.72}, "net_spin_moment_μB_per_formula_unit": 1.99}, "without_it_on_the_same_k_points": {"sizes_of_spin_moments_μB": {"Cu": 0.72}, "net_spin_moment_μB_per_formula_unit": 2.0}, "list_of_orders": [{"order": "spins opposed in all of the Cu–Cu pairs at 3.25 Å, all at 7.71 Å and all at 7.72 Å", "energy_meV_per_magnetic_atom": -0.1}, {"order": "spins opposed in none of the Cu–Cu pairs at 3.25 Å, all at 7.71 Å and none at 7.72 Å", "energy_meV_per_magnetic_atom": 0.0}, {"order": "spins opposed in all of the Cu–Cu pairs at 3.25 Å, none at 7.71 Å and none at 7.72 Å", "energy_meV_per_magnetic_atom": 0.0}, {"order": "spins opposed in none of the Cu–Cu pairs at 3.25 Å, none at 7.71 Å and all at 7.72 Å", "energy_meV_per_magnetic_atom": 0.0}, {"order": "parallel spins", "energy_meV_per_magnetic_atom": 0}]}, "ground_state": {"method": "r²SCAN+rVV10", "program": "dft", "energy_above_hull_meV_per_atom": 4}, "notes_on_the_results": {"notes": ["By their coarse meshes of k-points, the list's energies can be several meV off.", "The lowest orders that were compared lie within 1 meV per magnetic atom of each other, so in this method the crystal would order only below about 10 K, if at all, unless other pairs of spins couple more strongly.", "The magnetic order is undecided, since the lowest states are too close to rank with confidence. One of them has opposed spins and no net moment, and the values are for another.", "No state is clearly lower than this one, of those found from 17 collinear starts. The list's distances and energies, per Cu, are from rougher runs with fewer k-points, on the structure relaxed from parallel spins. With the full k-points, and relaxed only where that promised a gain, the best other state lies 0.1 meV per Cu lower. That is so slight that parallel spins are shown by convention. The gap depends on the order: in r²SCAN+rVV10 and on the same k-points, another state, with opposed spins and no net moment, has a gap that is 0.08 eV wider. The list leaves out further states, from 0.0 up."]}}